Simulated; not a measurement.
{"formula": "YSc6Zr", "space_group": "P-6m2", "property": "plasma frequency and Fermi velocity", "method": {"name": "r²SCAN", "program": "The DFT code and BoltzTraP2 26.3.1", "known_error": "In our tests on 28 metals, its plasma frequencies missed the measured ones by 13% in the median and were mostly too high, most of all in the magnets Fe and FeSn, at 1.7 and 2.6 times the measured."}, "notes": ["BoltzTraP2 interpolated the bands from 98 irreducible k-points. The sums over the Fermi surface are at 300 K, without spin–orbit coupling. The plasma frequency is Drude's, unscreened. All electrons are taken to have one mean free path λ, which isn't calculated. Correlations that make electrons heavier are left out.", "These are the figures of the magnetic order that is given, and can change much with that order.", "The remaining notes are on the crystal's structure and ground state.", "r²SCAN can give a metal moments that are too large, or that the real one lacks, and can choose the wrong order."], "values": {"plasma_frequency_eV": 2.39, "rms_fermi_velocity_1e5_m_per_s": 2.28, "resistivity_times_mean_free_path_1e-16_ohm_m2": 21.1, "lowest_plasma_frequency_eV": 1.66, "highest_plasma_frequency_eV": 3.41, "resistivity_times_mean_free_path_along_best_axis_1e-16_ohm_m2": 11.2, "resistivity_times_mean_free_path_along_worst_axis_1e-16_ohm_m2": 37.8, "spin_polarisation_of_current_percent": -41}, "structure": {"cell": {"a": 6.666, "c": 5.319}, "sites": [["Y", "1a", 0, 0, 0], ["Sc", "3j", 0.4988, 0.5012, 0], ["Sc", "3k", 0.8296, 0.1704, 0.5], ["Zr", "1d", "1/3", "2/3", 0.5]], "relaxed_in": "r²SCAN", "starting_structure": "a calculated one from the Alexandria database"}, "ground_state": {"method": "r²SCAN", "program": "dft", "energy_above_hull_meV_per_atom": 41, "magnetic_order": "ferromagnetic"}, "notes_on_the_results": {"notes": ["The plasma frequency is 1.66 eV in the ab plane and 3.41 along c, with a root mean square of 2.39.", "The resistivity times λ is 37.8 × 10⁻¹⁶ Ω m² in the ab plane and 11.2 along c, with a harmonic mean of 21.1.", "The mean plasma frequency is 1.30 eV for the majority spin and 2.01 eV for the minority spin, which add in squares. In these sums the two spins have 0.41 and 0.66 states per eV and atom, with root-mean-square velocities of 1.99 and 2.45 × 10⁵ m/s. With one relaxation time, the current's spin polarisation is 41%, in favour of the minority spin."]}, "run_times": {"this_property": ["r²SCAN single point with band energies, 3 runs (8 atoms, 640 k-points, spin-polarised): from 24 s (bands at 40 k-points) to 48 s (bands at 320 k-points) on 16 vCPUs (AMD EPYC), summing to 1.8 min.", "BoltzTraP2, band interpolation and Boltzmann transport, 2 runs (8 atoms): 5 s (17 bands, 40 irreducible k-points) and 6 s (18 bands, 98 irreducible k-points) on 4 vCPUs (AMD EPYC).", "Together these used 29 vCPU-minutes."]}}